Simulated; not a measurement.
{"formula": "Na2CuScF7", "space_group": "Pnma", "property": "magnetic ground state among collinear orders", "method": {"name": "r²SCAN", "program": "dft", "known_error": "On insulators without a U in our tests, it told rightly whether a magnet has a net moment or is an antiferromagnet in 124 of 135, missed measured ordered moments by 0.4 μB on average, and gave an order to 9 of 22 that really have none. Its competing phases and elements may have used any of our builds. Put on one zero, their energies agreed within 0.13 meV per atom in nine of ten, but about one magnetic run in fifty ended in another state."}, "notes": ["The moments are spins alone, and a site's is that within a sphere whose radius is about 0.4 of its atom's shortest bond.", "A label such as F5 counts that element's sites, in the structure's order."], "caution": "Some of these results are doubtful; see the notes after them.", "structure": {"cell": {"a": 10.191, "b": 7.183, "c": 7.534}, "sites": [["Na", "4a", 0, 0, 0], ["Na", "4c", 0.2396, 0.25, 0.28], ["Cu", "4b", 0, 0, 0.5], ["Sc", "4c", 0.2226, 0.25, 0.7541], ["F", "4c", 0.0794, 0.25, 0.5128], ["F", "4c", 0.1439, 0.25, 0.0049], ["F", "4c", 0.344, 0.25, 0.5456], ["F", "8d", 0.1247, 0.0003, 0.7379], ["F", "8d", 0.1395, 0.5578, 0.3475]], "relaxed_in": "r²SCAN", "starting_structure": "a measured one from the Crystallography Open Database"}, "values": {"magnetic_order": "antiferromagnetic", "kind_of_order_is_decided_in_this_method": true, "net_moment_μB_per_formula_unit": 0.0, "site_moments_μB": {"Cu": [0.77, -0.77], "F5": [0.05, -0.05]}, "list_of_orders": [{"order": "the ground state's order (spins opposed in all of the Cu–Cu pairs at 3.59 Å, none at 6.34 Å and none at 7.18 Å)", "energy_meV_per_magnetic_atom": -3.4}, {"order": "spins opposed in all of the Cu–Cu pairs at 3.59 Å, half at 6.34 Å and none at 7.18 Å", "energy_meV_per_magnetic_atom": -3.4}, {"order": "spins opposed in all of the Cu–Cu pairs at 3.59 Å, all at 6.34 Å and none at 7.18 Å", "energy_meV_per_magnetic_atom": -3.3}, {"order": "spins opposed in half of the Cu–Cu pairs at 3.59 Å, half at 6.34 Å and none at 7.18 Å", "energy_meV_per_magnetic_atom": -1.7}, {"order": "parallel spins", "energy_meV_per_magnetic_atom": 0}]}, "ground_state": {"method": "r²SCAN", "program": "dft", "energy_above_hull_meV_per_atom": 13}, "notes_on_the_results": {"notes": ["By their coarse meshes of k-points, the list's energies can be several meV off.", "The crystal's relaxation moved far from the starting structure.", "Its volume ends 6% smaller than in the measured structure from which it began, which is beyond the usual error.", "Spins are opposed in all of the Cu–Cu pairs at 3.59 Å. The spins form alternating (010) layers, 3.6 Å apart.", "This is the lowest state found from 13 collinear starts. The list's distances and energies, per Cu, are from rougher runs with fewer k-points, on the structure relaxed from parallel spins. With the full k-points, and relaxed only where that promised a gain, this state lies 3.4 meV per Cu below parallel spins. Relaxing this order promised next to no gain, so its structure is the one to which the parallel start relaxed. The list leaves out further states, from −1.7 up.", "Without a U, the gap in r²SCAN of a compound with moments on an open d shell can be several times too narrow."]}}